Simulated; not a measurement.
{"formula": "Ca3Hf2ZrAs6", "space_group": "C2/m", "property": "relaxed structure and formation energy", "method": {"name": "r²SCAN", "program": "dft", "known_error": "On compounds other than oxides and halides in our tests, it missed measured formation enthalpies by 0.06 eV per atom and volumes by 1.6% on average. Its competing phases and elements may have used any of our builds. Put on one zero, their energies agreed within 0.13 meV per atom in nine of ten, but about one magnetic run in fifty ended in another state."}, "notes": ["A learned potential took the relaxation's first steps, and DFT finished it. No distortion of lower symmetry was looked for, except any that an order of spins or orbitals brings, so the crystal may be unstable against one.", "The values with spin–orbit coupling rest on a further run, with no atom moved. All the others leave it out.", "The hull is built from a list of measured and predicted phases of these elements, in the same method. Most of those were relaxed by a learned potential and then loosely by DFT, which in a few left the potential's cell as it was.", "In our tests the cohesive energies of 22 transition metals missed by 0.4 eV per atom on average, and a compound carries its elements' errors in proportion.", "The states at the Fermi level are averaged over about 0.1 eV.", "A label such as Ca1 counts that element's sites, in the structure's order.", "Our list of phases has no other structure of this formula, so none was compared."], "values": {"formation_energy_eV_per_atom": -1.374, "energy_above_hull_meV_per_atom": 0, "cohesive_energy_eV_per_atom": 4.86, "band_gap_eV": 0.0, "states_at_fermi_level_per_eV_per_atom": 0.11, "unenhanced_sommerfeld_coefficient_mJ_per_K2_per_mol_of_atoms": 0.27, "density_g_per_cm3": 6.16, "volume_Å3_per_atom": 22.86, "magnetic_order": "none", "formation_energy_with_spin_orbit_eV_per_atom": -1.374, "band_gap_with_spin_orbit_eV": 0.0, "states_at_fermi_level_with_spin_orbit_per_eV_per_atom": 0.12, "dimensions_of_bonding": 3, "is_polar": false, "nearest_neighbours_Å": {"Hf–As": 2.73, "Zr–As": 2.75, "Ca–As": 2.93}, "neighbours": {"Ca1": "6 As (2 at 2.93 and 4 at 2.95 Å) [CaAs₆ octahedron, angles 84 to 96°]", "Ca2": "6 As (2 at 2.94 and 4 at 2.95 Å) [CaAs₆ octahedron, angles 84 to 96°]", "Hf": "6 As (2 at 2.73 and 4 at 2.74 Å) [HfAs₆ octahedron]", "Zr": "6 As at 2.75 Å [ZrAs₆ octahedron]", "As1": "2 Hf at 2.74 Å, 1 Zr at 2.75 Å and 3 Ca (1 at 2.93 and 2 at 2.95 Å)", "As2": "2 Hf at 2.73 and 2.74 Å, 1 Zr at 2.75 Å and 3 Ca (1 at 2.94 and 2 at 2.95 Å)"}, "shortest_distances_of_other_pairs_Å": {"Ca–Ca": 3.93, "Hf–Hf": 3.95, "Hf–Zr": 3.95}, "lowest_mixture_of_other_formulas": [{"formula": "CaHfAs2", "space_group": "R-3m", "share_of_atoms": 0.667, "formation_energy_eV_per_atom": -1.358, "structure_is_from": "Alexandria"}, {"formula": "CaZrAs2", "space_group": "R-3m", "share_of_atoms": 0.333, "formation_energy_eV_per_atom": -1.407, "structure_is_from": "Alexandria"}], "energy_above_that_mixture_meV_per_atom": 0}, "structure": {"cell": {"a": 6.836, "b": 11.848, "c": 7.149, "beta": 108.61}, "sites": [["Ca", "2a", 0, 0, 0], ["Ca", "4g", 0, 0.3342, 0], ["Hf", "4h", 0, 0.1668, 0.5], ["Zr", "2d", 0, 0.5, 0.5], ["As", "4i", 0.2392, 0, 0.7245], ["As", "8j", 0.2428, 0.3322, 0.7248]], "relaxed_in": "r²SCAN", "before_relaxation": {"source": "a calculated one from the Alexandria database", "space_group": "C2/m", "cell": {"a": 6.851, "b": 11.864, "c": 7.181, "beta": 108.52}, "sites": [["Ca", "2a", 0, 0, 0], ["Ca", "4g", 0, 0.3343, 0], ["Hf", "4h", 0, 0.1669, 0.5], ["Zr", "2d", 0, 0.5, 0.5], ["As", "4i", 0.2391, 0, 0.7249], ["As", "8j", 0.2431, 0.3321, 0.7253]]}}, "notes_on_the_results": {"notes": ["Through its 6 As, each Ca shares edges with 6 Ca, 4 Hf and 2 Zr, and corners with 4 Hf and 2 Zr. Through its 6 As, Hf shares edges with 6 Ca, 3 Hf and 3 Zr, and corners with 6 Ca. Through its 6 As, Zr shares edges with 6 Ca and 6 Hf, and corners with 6 Ca.", "The formation energy is relative to fcc Ca, hcp Hf, ω-Zr (lower in r²SCAN than its usual form) and black As (not its usual form).", "No moments survive from a start with parallel spins."]}, "run_times": {"relaxation_and_ground_state": ["The learned potential PET-MAD, first guess at the structure, which DFT may not use (12 atoms): 13 s on 4 vCPUs (AMD EPYC).", "r²SCAN single point, 2 runs (12 atoms): 22 s (5×5×5 k-mesh, light settings) and 23 s (32 k-points, spin-polarised) on 4 vCPUs (AMD EPYC).", "r²SCAN single point, 2 runs (12 atoms): 11 s (5×5×5 k-mesh, spin-polarised, light settings) and 21 s (360 k-points) on 16 vCPUs (AMD EPYC).", "r²SCAN relaxation (12 atoms, 160 k-points, 4 steps): 17 s on 16 vCPUs (AMD EPYC).", "r²SCAN single point with band energies (12 atoms, 180 k-points, bands at 272 k-points): 24 s on 16 vCPUs (AMD EPYC).", "r²SCAN single point with density of states (12 atoms, 80 k-points, 640-point k-mesh for the density of states): 22 s on 16 vCPUs (AMD EPYC).", "r²SCAN+SOC single point with density of states (12 atoms, 80 k-points, 640-point k-mesh for the density of states): 69 s on 16 vCPUs (AMD EPYC).", "Together these used 48 vCPU-minutes."]}}